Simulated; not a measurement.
{"formula": "Ag9Zn2Ga", "space_group": "P4/mmm", "property": "relaxed structure and formation energy", "method": {"name": "r²SCAN", "program": "dft", "known_error": "On alloys and other crystals with few anions or none in our tests, it missed measured formation enthalpies by 0.05 eV per atom and volumes by 1.5% on average. Its competing phases and elements may have used any of our builds. Put on one zero, their energies agreed within 0.13 meV per atom in nine of ten, but about one magnetic run in fifty ended in another state."}, "notes": ["A learned potential took the relaxation's first steps, and DFT finished it. No distortion of lower symmetry was looked for, except any that an order of spins or orbitals brings, so the crystal may be unstable against one.", "The hull is built from a list of measured and predicted phases of these elements, in the same method. Most of those were relaxed by a learned potential and then loosely by DFT, which in a few left the potential's cell as it was.", "In our tests the cohesive energies of 22 transition metals missed by 0.4 eV per atom on average, and a compound carries its elements' errors in proportion.", "The states at the Fermi level are averaged over about 0.1 eV.", "A label such as Ag1 counts that element's sites, in the structure's order.", "The formation energy is relative to fcc Ag, hcp Zn and α-Ga.", "Our list of phases has no other structure of this formula, so none was compared."], "values": {"formation_energy_eV_per_atom": -0.001, "energy_above_hull_meV_per_atom": 26, "cohesive_energy_eV_per_atom": 2.63, "band_gap_eV": 0.0, "states_at_fermi_level_per_eV_per_atom": 0.28, "unenhanced_sommerfeld_coefficient_mJ_per_K2_per_mol_of_atoms": 0.66, "density_g_per_cm3": 9.75, "volume_Å3_per_atom": 16.62, "magnetic_order": "none", "dimensions_of_bonding": 3, "is_polar": false, "nearest_neighbours_Å": {"Ag–Ag": 2.85, "Ag–Zn": 2.85, "Ag–Ga": 2.86}, "neighbours": {"Ag1": "4 Ga at 2.86 Å and 8 Ag at 2.88 Å [cuboctahedron]", "Ag2": "4 Zn at 2.85 Å and 8 Ag (4 at 2.85 and 4 at 2.86 Å) [cuboctahedron]", "Ag3": "8 Ag at 2.85 Å and 4 Zn at 2.86 Å [cuboctahedron]", "Ag4": "8 Ag (2 at 2.85, 4 at 2.86 and 2 at 2.88 Å), 2 Zn at 2.86 Å and 2 Ga at 2.88 Å [cuboctahedron]", "Zn": "12 Ag (4 at 2.85 and 8 at 2.86 Å) [cuboctahedron]", "Ga": "12 Ag (4 at 2.86 and 8 at 2.88 Å) [cuboctahedron]"}, "lowest_mixture_of_other_formulas": [{"formula": "Ag4ZnGa", "space_group": "Pnma", "share_of_atoms": 0.5, "formation_energy_eV_per_atom": -0.036, "structure_is_from": "Alexandria"}, {"formula": "Ag2Zn", "space_group": "P-62m", "share_of_atoms": 0.25, "formation_energy_eV_per_atom": -0.038, "structure_is_from": "Alexandria"}, {"formula": "Ag", "share_of_atoms": 0.25}], "energy_above_that_mixture_meV_per_atom": 26}, "structure": {"cell": {"a": 4.051, "c": 12.15}, "sites": [["Ag", "1a", 0, 0, 0], ["Ag", "2e", 0, 0.5, 0.5], ["Ag", "2g", 0, 0, 0.3345], ["Ag", "4i", 0, 0.5, 0.169], ["Zn", "2h", 0.5, 0.5, 0.3348], ["Ga", "1c", 0.5, 0.5, 0]], "relaxed_in": "r²SCAN", "before_relaxation": {"source": "a calculated one from the Alexandria database", "space_group": "P4/mmm", "cell": {"a": 4.083, "c": 12.392}, "sites": [["Ag", "1a", 0, 0, 0], ["Ag", "2e", 0, 0.5, 0.5], ["Ag", "2g", 0, 0, 0.334], ["Ag", "4i", 0, 0.5, 0.1686], ["Zn", "2h", 0.5, 0.5, 0.3334], ["Ga", "1c", 0.5, 0.5, 0]]}}, "notes_on_the_results": {"notes": ["No lower state came from starting with parallel spins."]}, "run_times": {"relaxation_and_ground_state": ["The learned potential PET-MAD, first guess at the structure, which DFT may not use (12 atoms): 13 s on 4 vCPUs (AMD EPYC).", "r²SCAN single point, 5 runs (12 atoms): from 10 s (144 k-points, light settings) to 19 s (144 k-points, spin-polarised, light settings) on 4 vCPUs (AMD EPYC), summing to 77 s.", "r²SCAN relaxation, 2 runs (12 atoms): 10 s (243 k-points, 6 steps) and 14 s (432 k-points, 5 steps) on 16 vCPUs (AMD EPYC).", "r²SCAN single point with band energies (12 atoms, 256 k-points, bands at 130 k-points): 15 s on 16 vCPUs (AMD EPYC).", "Together these used 16 vCPU-minutes."]}}